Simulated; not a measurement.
{"formula": "Mn8Fe3N8", "space_group": "C2/m", "property": "band gap", "method": {"name": "HSE06, without phonons or spin–orbit coupling", "program": "dft", "known_error": "In our tests HSE06 left no gap in two magnets that are measured to have one of about 1 eV or more."}, "notes": ["The calculation keeps the crystal's symmetry, so it could miss a gap that needs orbitals or charges to order, or atoms to pair.", "The remaining notes are on the crystal's structure and ground state.", "r²SCAN can give a metal moments that are too large, or that the real one lacks, and can choose the wrong order.", "r²SCAN's large moments on Mn made several metals' volumes over 5% too large in our tests.", "r²SCAN puts the magnetic metals Cr, Fe and Co too low in energy beside many of their compounds, so this crystal's energy above the hull may be too high."], "caution": "The crystal's structure or ground state is in some doubt; see the notes after the results.", "structure": {"cell": {"a": 14.856, "b": 4.047, "c": 6.673, "beta": 107.91}, "sites": [["Mn", "4i", 0.0892, 0, 0.4509], ["Mn", "4i", 0.1805, 0, 0.9253], ["Mn", "4i", 0.3609, 0, 0.807], ["Mn", "4i", 0.4541, 0, 0.2665], ["Fe", "2a", 0, 0, 0], ["Fe", "4i", 0.2674, 0, 0.3977], ["N", "4i", 0.0498, 0, 0.7229], ["N", "4i", 0.138, 0, 0.1993], ["N", "4i", 0.3209, 0, 0.0651], ["N", "4i", 0.4024, 0, 0.5488]], "relaxed_in": "r²SCAN", "starting_structure": "a calculated one from the Materials Project"}, "values": {"band_gap_eV": 0.0}, "ground_state": {"method": "r²SCAN", "program": "dft", "energy_above_hull_meV_per_atom": 78, "band_gap_eV": 0.0, "magnetic_order": "antiferromagnetic"}, "notes_on_the_results": {"notes": ["The remaining notes are on the crystal's structure and ground state.", "Another structure of this formula, one from the Materials Project in space group C2/m too but with its atoms arranged differently, lies 18 meV per atom below the crystal."]}, "run_times": {"this_property": ["HSE06 single point with band energies, 2 runs (38 atoms, 48 k-points, bands at 8 k-points, spin-polarised): 3.6 to 5.2 min each on 32 vCPUs (Intel Xeon).", "PBEsol+U single point, 2 runs (38 atoms, 12 k-points, spin-polarised): 10 to 13 s each on 4 vCPUs (AMD EPYC).", "PBEsol+U search for the lowest filling of the orbitals (38 atoms, 12 k-points, spin-polarised, light settings): 2.0 min on 16 vCPUs (Intel Xeon).", "Together these used 5.3 vCPU-hours."]}}